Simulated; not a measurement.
{"material": "amorphous SiO₂/largely crystalline HfO₂ with an oxide layer of Gd, at 10.9×10¹⁴ cations/cm²", "family": "thinner and thicker dipole layers between amorphous silica and largely crystalline hafnia", "design": {"dopant": "Gd", "codopant": null, "share": 50, "cations": 12}, "added_cations_1e14_per_cm2": {"Gd": 10.88}, "method": "Learned potentials made this structure. NEP89 quenched the two films, and PET-MAD relaxed them, and then, with every mass set to 25 u, melted the middle of the stack at 5000 K, held it at 3200 K for 4.5 ps, cooled it to 1400 K in 9 ps and then to 100 K, and relaxed it. r²SCAN in VASP at 420 eV (PAW, Γ point, dipole correction) then relaxed it for up to 12 steps, towards 0.12 eV/Å. Atoms tagged 0 stayed where the potentials put them, and those tagged 2 moved as one body. A threshold shift is the vacuum step of a blank, which is the same stack with a layer of HfO₂, less this stack's. The learned potential is poor for open 4f shells, so it melted Y in place of Gd, and only the DFT relaxation tells the two apart. There Gd is trivalent, with its 4f electrons held in the core, so their levels are left out of the gap. Our DFT code has no PAW file of Eu, Gd or Yb with 4f in the core, so VASP calculated these cells. The undoped ones are our DFT code's. The blank's layer has as many cations as this one. What HSE06 adds to the blank is taken from a blank with eight. No cell was tested for whether bonds still join the silica to the hafnia.", "check_against_measurements": "At this dose the method failed its check. With La, Al and Y, mean shifts from the blank were 0.37 V off, where predicting no shift gives 0.29, though the three came out in the measured order. From the stack with no layer, which wasn't the check's zero, they were 0.20 V off. The measured values were interpolated or scaled from other doses, and the other elements and quantities are unchecked at this one. Measured with Gd alone, in other stacks: about −0.35 V from a cap of unknown dose, though +0.11 V without the gate's silicon overlayer (Caraveo-Frescas et al., Applied Physics Letters, 2012).", "limits": "There is no silicon channel, gate metal or fixed charge, and the layer was put at the interface by hand. The potentials have no explicit long-range electrostatics. PET-MAD's energies favour large dipoles more than r²SCAN's do, so it probably exaggerates differences between layers. The slab's free faces can set its gap. The melt's height is fixed by an assumed volume for each oxide, which the added thickness mostly repeats.", "note": "This is one small glass. Its step scatters from glass to glass by 0.6 to 1.2 V, depending on the layer, so only the mean of many is a prediction. A state's shares are of its weight inside VASP's PAW spheres, and another division would give other shares.", "zero_of_the_shifts": "The blank only adds HfO₂ to HfO₂, which should shift nothing, yet its vacuum step lies 0.41 ± 0.05 V from that of the stack with no layer, for an unknown cause. So the zero of these shifts is unsure by about that much, and those from the blank were mostly more negative than the measured ones.", "threshold_shift_of_all_cells_V": {"mean": -0.701, "standard_error": 0.078, "cells": 128, "mean_from_the_stack_with_no_layer": -0.291}, "r2SCAN": {"vacuum_step_hafnia_less_silica_eV": 0.28, "slab_gap_eV": 3.913, "highest_filled_state_shares": {"O": 0.9, "Si": 0.0, "Hf": 0.1, "Gd": 0.01}, "lowest_empty_state_shares": {"O": 0.17, "Si": 0.02, "Hf": 0.76, "Gd": 0.05}, "threshold_shift_V": -0.841, "largest_force_left_eV_per_angstrom": 0.187, "dopants": {"Gd": {"effective_coordination_number": 5.49, "oxygen_bond_angstrom": 2.324, "share_of_its_oxygens_on_Si": 0.51, "share_of_its_oxygens_on_Hf": 0.47}}, "Si_O_Si_bridges": 39, "oxygens_on_one_Si": 18, "O_O_bonds": 0}, "structure_from_the_learned_potentials": {"cell_angstrom": [10.5, 10.5, 31.0], "elements": "O O Si Si Si O O O Si O O Si O O Si O Si O Si Si O O O O O Si O Si O O O O Si O Si Si O O Si O O O O Si O O O O O O Si O O Si O O O O O O Si O Si O Si Si O O O Si Si O O O O O O O Hf O O Hf O Hf O Hf Hf O Hf O Hf Hf O O Hf O O O Hf O O O O O O Hf O O Hf O O Hf O O Hf O Hf O Hf O Hf Hf Hf O Hf O Hf O O O Hf O O O O O O O O O Hf O O Hf O O O O O Gd O Gd O O O Gd O Gd Gd O O Gd O Gd O Gd O Gd O Gd O Gd O Gd", "tags": "111000111001100110111010000111100000001000100111101011110011111010111000221111211121221112211211222122211221112111112111122122111212121122111112111111111111111111111111111111", "positions_angstrom": [[2.895, 0.26, 10.874], [10.303, 0.116, 11.544], [1.629, 7.17, 11.048], [5.177, 0.056, 7.195], [10.236, 8.836, 7.581], [8.065, 0.122, 8.894], [5.731, 4.938, 13.618], [1.395, 2.421, 10.566], [5.096, 3.467, 13.884], [1.141, 4.42, 7.975], [4.697, 5.555, 6.015], [2.867, 7.932, 14.374], [9.376, 1.237, 13.888], [2.021, 5.082, 5.61], [1.091, 3.98, 6.409], [0.431, 8.115, 11.515], [2.063, 3.099, 14.024], [6.965, 6.523, 7.158], [9.999, 9.272, 10.768], [4.625, 3.959, 9.542], [1.166, 6.448, 9.674], [5.476, 10.496, 8.758], [8.007, 6.644, 9.61], [4.266, 1.364, 6.796], [8.49, 2.088, 7.166], [3.159, 6.142, 6.14], [2.283, 10.496, 5.825], [6.686, 0.455, 9.736], [3.004, 8.079, 10.934], [8.873, 5.41, 15.075], [5.557, 4.161, 10.918], [9.384, 10.019, 6.785], [2.674, 8.983, 6.339], [4.204, 9.258, 6.916], [2.622, 1.268, 6.809], [8.585, 3.684, 6.822], [8.774, 4.814, 8.002], [2.877, 6.382, 7.728], [2.54, 1.569, 9.882], [6.706, 0.15, 6.589], [2.934, 7.616, 5.457], [1.292, 8.655, 7.17], [7.891, 4.869, 18.33], [8.154, 0.487, 7.316], [1.854, 2.555, 6.23], [8.555, 8.655, 11.102], [3.317, 4.96, 9.797], [0.752, 3.873, 13.415], [6.563, 2.028, 10.11], [9.471, 7.399, 7.388], [6.707, 2.983, 11.432], [7.084, 4.106, 6.231], [6.368, 7.543, 11.669], [8.992, 8.926, 16.564], [6.67, 10.238, 11.144], [3.52, 3.664, 13.302], [10.009, 3.853, 5.976], [5.543, 4.683, 8.378], [9.898, 8.697, 17.95], [1.927, 6.056, 12.151], [7.947, 7.165, 11.154], [4.677, 9.504, 12.387], [3.191, 9.482, 11.819], [2.164, 1.002, 8.368], [6.246, 9.136, 12.251], [2.068, 5.464, 8.791], [3.082, 8.613, 15.812], [3.92, 2.501, 9.543], [5.986, 2.435, 12.865], [8.352, 6.4, 8.021], [6.032, 5.204, 6.905], [10.206, 9.215, 9.162], [9.343, 3.486, 23.899], [1.838, 10.346, 23.28], [2.184, 1.841, 21.639], [2.052, 3.745, 19.723], [9.867, 6.888, 19.971], [0.135, 2.506, 17.587], [3.28, 8.747, 23.728], [1.311, 10.359, 16.476], [7.6, 4.557, 21.739], [8.591, 5.339, 20.13], [9.922, 8.83, 25.543], [5.842, 3.75, 22.623], [1.868, 1.752, 25.205], [3.049, 1.71, 23.542], [8.814, 8.717, 19.989], [5.0, 5.897, 22.608], [6.978, 0.779, 17.657], [4.097, 3.528, 23.695], [8.655, 1.567, 23.694], [0.738, 0.197, 21.584], [0.023, 8.846, 21.28], [6.779, 4.902, 24.439], [5.983, 0.169, 22.582], [4.86, 1.742, 21.934], [9.734, 7.18, 23.658], [7.181, 7.893, 25.47], [5.905, 6.766, 24.518], [3.756, 4.576, 18.051], [9.848, 10.321, 23.403], [1.473, 3.702, 23.405], [1.949, 8.798, 25.359], [6.783, 2.374, 23.667], [5.962, 5.933, 16.554], [0.595, 7.073, 25.118], [1.692, 6.962, 23.42], [10.181, 1.934, 21.973], [6.046, 7.616, 21.521], [2.367, 5.321, 21.645], [1.861, 5.177, 25.428], [8.72, 1.952, 20.342], [2.135, 7.118, 19.588], [5.113, 1.55, 18.154], [0.803, 0.702, 18.126], [5.084, 9.479, 20.959], [8.688, 5.39, 23.66], [7.361, 7.129, 19.935], [0.884, 3.663, 21.412], [4.15, 7.193, 13.775], [0.962, 7.032, 21.374], [2.992, 5.323, 23.719], [0.48, 3.535, 25.099], [4.77, 7.008, 19.912], [8.351, 8.69, 24.065], [9.864, 1.57, 25.387], [3.431, 8.771, 19.92], [10.227, 5.337, 21.935], [7.65, 9.038, 21.703], [7.348, 10.483, 24.063], [3.574, 5.33, 19.955], [9.884, 5.36, 25.44], [0.706, 5.314, 17.211], [5.365, 8.538, 23.281], [7.394, 6.986, 23.035], [2.745, 8.371, 21.819], [3.91, 6.913, 24.78], [4.276, 0.171, 23.966], [1.995, 10.308, 19.812], [7.645, 1.151, 21.716], [1.908, 3.726, 17.522], [9.799, 3.659, 20.039], [7.55, 2.48, 16.388], [0.656, 10.42, 24.993], [7.018, 9.319, 13.63], [8.244, 3.225, 11.701], [8.627, 6.314, 12.327], [9.856, 0.384, 19.758], [2.546, 1.689, 18.029], [10.238, 2.252, 12.04], [2.233, 3.391, 15.602], [7.016, 6.529, 14.761], [7.384, 9.582, 18.751], [7.413, 2.248, 18.992], [8.646, 0.01, 16.399], [0.462, 10.404, 14.354], [4.294, 9.082, 18.144], [9.173, 4.046, 16.784], [10.429, 5.912, 13.572], [1.794, 1.541, 13.711], [2.334, 9.165, 13.251], [3.844, 0.181, 16.693], [7.69, 7.971, 16.437], [5.846, 3.827, 17.283], [5.114, 2.88, 15.348], [1.137, 7.518, 16.833], [5.908, 0.085, 16.082], [3.86, 2.041, 19.959], [1.589, 6.947, 14.696], [7.344, 0.932, 14.56], [10.065, 8.466, 15.402], [4.17, 5.796, 12.207], [4.858, 3.968, 20.591], [6.118, 7.666, 17.978]]}, "structure_after_r2SCAN": {"cell_angstrom": [10.5, 10.5, 31.0], "elements": "O O Si Si Si O O O Si O O Si O O Si O Si O Si Si O O O O O Si O Si O O O O Si O Si Si O O Si O O O O Si O O O O O O Si O O Si O O O O O O Si O Si O Si Si O O O Si Si O O O O O O O Hf O O Hf O Hf O Hf Hf O Hf O Hf Hf O O Hf O O O Hf O O O O O O Hf O O Hf O O Hf O O Hf O Hf O Hf O Hf Hf Hf O Hf O Hf O O O Hf O O O O O O O O O Hf O O Hf O O O O O Gd O Gd O O O Gd O Gd Gd O O Gd O Gd O Gd O Gd O Gd O Gd O Gd", "tags": "111000111001100110111010000111100000001000100111101011110011111010111000221111211121221112211211222122211221112111112111122122111212121122111112111111111111111111111111111111", "positions_angstrom": [[2.849, 0.495, 10.866], [10.399, 0.121, 11.478], [1.584, 7.268, 10.97], [5.177, 0.056, 7.195], [10.236, 8.836, 7.581], [8.065, 0.122, 8.894], [5.606, 4.96, 13.632], [1.347, 2.632, 10.347], [4.9, 3.5, 13.686], [1.141, 4.42, 7.975], [4.697, 5.555, 6.015], [2.894, 8.116, 14.272], [9.278, 1.38, 13.533], [2.021, 5.082, 5.61], [1.091, 3.98, 6.409], [0.279, 8.042, 11.52], [1.931, 3.357, 13.7], [6.965, 6.523, 7.158], [9.966, 9.286, 10.753], [4.595, 4.012, 9.513], [1.134, 6.461, 9.634], [5.476, 10.496, 8.758], [8.006, 6.658, 9.586], [4.266, 1.364, 6.796], [8.49, 2.088, 7.166], [3.159, 6.142, 6.14], [2.283, 10.496, 5.825], [6.683, 0.523, 9.715], [2.801, 8.342, 10.695], [8.761, 5.64, 14.954], [5.533, 4.26, 10.852], [9.384, 10.019, 6.785], [2.674, 8.983, 6.339], [4.204, 9.258, 6.916], [2.622, 1.268, 6.809], [8.585, 3.684, 6.822], [8.774, 4.814, 8.002], [2.877, 6.382, 7.728], [2.504, 1.705, 9.816], [6.706, 0.15, 6.589], [2.934, 7.616, 5.457], [1.292, 8.655, 7.17], [7.544, 5.307, 18.006], [8.154, 0.487, 7.316], [1.854, 2.555, 6.23], [8.467, 8.758, 11.004], [3.309, 5.008, 9.786], [0.63, 4.109, 13.039], [6.55, 2.116, 9.989], [9.471, 7.399, 7.388], [6.643, 3.087, 11.315], [7.084, 4.106, 6.231], [6.231, 7.653, 11.406], [8.964, 9.27, 16.272], [6.697, 10.422, 11.189], [3.409, 3.808, 12.968], [10.009, 3.853, 5.976], [5.543, 4.683, 8.378], [9.91, 9.28, 17.654], [2.041, 6.238, 12.081], [7.854, 7.264, 11.079], [4.614, 9.633, 12.157], [3.101, 9.64, 11.676], [2.164, 1.002, 8.368], [6.149, 9.187, 12.113], [2.068, 5.464, 8.791], [3.118, 8.864, 15.666], [3.908, 2.562, 9.456], [5.854, 2.502, 12.686], [8.352, 6.4, 8.021], [6.032, 5.204, 6.905], [10.206, 9.215, 9.162], [9.154, 3.986, 23.429], [1.648, 10.847, 22.81], [1.965, 2.327, 21.2], [1.904, 4.182, 19.316], [9.697, 7.357, 19.508], [0.011, 2.765, 17.271], [3.091, 9.247, 23.259], [1.272, 10.701, 16.081], [7.415, 5.065, 21.309], [8.365, 5.848, 19.702], [9.733, 9.331, 25.074], [5.668, 4.246, 22.2], [1.679, 2.252, 24.735], [2.86, 2.21, 23.072], [8.653, 9.189, 19.621], [4.82, 6.403, 22.15], [6.84, 1.194, 17.228], [3.908, 4.029, 23.225], [8.466, 2.068, 23.225], [0.534, 0.68, 21.153], [-0.135, 9.298, 20.885], [6.59, 5.403, 23.97], [5.784, 0.66, 22.139], [4.655, 2.242, 21.543], [9.545, 7.681, 23.188], [6.992, 8.394, 25.0], [5.716, 7.267, 24.049], [3.539, 4.977, 17.618], [9.659, 10.822, 22.934], [1.284, 4.203, 22.936], [1.76, 9.298, 24.889], [6.625, 2.882, 23.213], [5.698, 6.447, 16.233], [0.405, 7.573, 24.649], [1.502, 7.462, 22.95], [9.976, 2.449, 21.521], [5.86, 8.107, 21.085], [2.187, 5.821, 21.161], [1.671, 5.678, 24.958], [8.593, 2.432, 19.896], [1.958, 7.6, 19.062], [5.094, 2.076, 17.777], [0.678, 0.954, 17.744], [4.915, 9.979, 20.53], [8.499, 5.89, 23.19], [7.183, 7.648, 19.535], [0.688, 4.158, 20.963], [4.196, 7.425, 13.63], [0.777, 7.503, 20.916], [2.802, 5.823, 23.25], [0.291, 4.035, 24.63], [4.566, 7.503, 19.475], [8.161, 9.19, 23.595], [9.675, 2.07, 24.917], [3.266, 9.251, 19.507], [10.048, 5.836, 21.492], [7.492, 9.54, 21.305], [7.158, 10.984, 23.593], [3.407, 5.781, 19.499], [9.695, 5.861, 24.97], [0.501, 5.598, 16.951], [5.176, 9.038, 22.812], [7.2, 7.484, 22.583], [2.574, 8.83, 21.37], [3.721, 7.414, 24.31], [4.087, 0.671, 23.497], [1.8, 10.742, 19.443], [7.379, 1.693, 21.181], [1.701, 4.04, 17.17], [9.613, 4.185, 19.574], [7.278, 2.763, 15.765], [0.467, 10.92, 24.523], [6.902, 9.174, 13.511], [8.152, 3.39, 11.59], [8.417, 6.483, 12.342], [9.705, 0.836, 19.412], [2.409, 2.05, 17.64], [10.163, 2.434, 11.8], [2.037, 3.794, 15.241], [6.98, 6.881, 14.518], [7.289, 10.094, 18.389], [7.649, 2.719, 18.261], [8.573, 0.329, 16.007], [0.393, 10.528, 14.0], [4.126, 9.784, 17.842], [8.904, 4.196, 16.647], [10.352, 6.148, 13.557], [1.681, 1.787, 13.462], [2.314, 9.306, 13.107], [3.699, 0.727, 16.203], [7.704, 8.27, 16.259], [5.586, 4.302, 16.838], [4.666, 2.815, 15.093], [1.086, 7.758, 16.752], [5.831, 0.221, 15.777], [3.7, 2.477, 19.536], [1.625, 7.138, 14.596], [7.26, 1.085, 14.184], [10.008, 8.673, 15.143], [4.221, 5.951, 12.103], [4.707, 4.461, 20.136], [5.872, 8.273, 17.524]]}, "run_times": ["melt and quench of 2 cells with the learned potential PET-MAD, 64 runs (174 atoms): 2,160 to 6,438 s each on 4 vCPUs (AMD EPYC, Intel Xeon).", "r²SCAN relaxation in VASP, 128 runs (174 atoms): 1,332 to 7,507 s each on 16 vCPUs (AMD EPYC, Intel Xeon).", "HSE06 single point in VASP, 4 runs (174 atoms): 1,498 to 1,744 s each on 16 vCPUs (AMD EPYC)."]}